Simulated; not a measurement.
{"material": "amorphous Sc₂O₃", "defect": "Ge in place of Sc", "method": "These results are calculated by density functional theory, in the hybrid HSE06 unless a key names another functional. The film is modelled by 6 periodic cells, with no surface, which were chosen from 11 for a low energy and a wide gap. First the learned potential PET-MAD-S 1.6 quenched them from the melt at about 300 K/ps, with springs to keep hot anions from pairing. r²SCAN then aged each by keeping whichever of over 100 local disturbances lowered it, and r²SCAN+rVV10 relaxed it to zero stress. Plain r²SCAN then relaxed its atoms once more. Each site is a random Sc atom of a cell. The film only relaxes about the defect, and isn't melted or annealed with it, so an impurity that was there during growth may be bonded otherwise. Our plane-wave PAW DFT code relaxed each charge at fixed volume and spin, first in r²SCAN (500 eV) from distorted starts and from the neighbouring charges' structures, and then in HSE06 (450 eV) from the best of those, at Γ. Spin–orbit coupling and zero-point motion are left out. Charged cells have Kumagai and Oba's correction, and vertical levels that of Gake et al., both in our own code, with the film's dielectric constants from perturbation theory in r²SCAN, at Γ in one to three of its cells.", "known_error": "In our tests, mostly on vacancies, H and main-group guests in oxides and nitrides, a site's thermodynamic level in HSE06 moved by 0.05 eV in VASP at the same structures (root mean square), by 0.2 in a cell four times as large, and by 0.2 with 60% more starts, which moved a mean of six sites by 0.1. Most hardly moved, and a few by 1 eV or more. Those starts moved HSE06's vertical levels by 0.4 eV, and formation energies in both HSE06 and r²SCAN by 0.2, apart from two sites in Si₃N₄. Where we compared them, HSE06's gaps of such cells lay from about 1.5 eV under measured ones (SiO₂ and AlN) to about 1 over (Nb₂O₅), so whether a level near an edge is in a real film's gap isn't settled.", "check_against_measurements": "In HSE06, eleven vertical levels in amorphous oxides were 0.9 eV from measured absorption, photoemission and detrapping energies (root mean square), which misses our bar of 0.6, though an absorption also has the attraction that these leave out. The error in a change was 1.2 eV, against 2.1 for predicting none. HSE06's thermodynamic levels in two silicate glasses failed against redox potentials in melts: under 80% of pairs were in order, and changes were worse than predicting none. A melt compensates each charge and these cells don't, and the errors follow the defect's charge, by about 1 eV for each unit.", "definitions": "A level is the Fermi level at which two relaxed charges are equal in energy, whatever barrier lies between them. A vertical level keeps the atoms of its first charge, and has no attraction between electron and hole. Each method's edges are its own highest filled and lowest empty levels of the same cell with nothing added. They can be tail states, and they and the film's own traps can lie on the miscoordinated atoms that a fast quench leaves. U is the level at which a charge gains an electron less that at which it loses one. It is given only at sites where every carrier is on or beside the defect, and the spin on the Ge changes in both steps with no bond between anions made or broken, so its mean needn't be the difference of the mean levels. A carrier counts as spread if under about half of it lies in a sphere of 15 atoms' volume. So small a cell can't hold a shallow, hydrogen-like state. A state with no unpaired electron is spin-restricted. Each method has its own state of each charge, which is the lowest that it found, except that one with a spread carrier has to be 0.7 eV lower to count, and one with a carrier trapped elsewhere 0.5 eV. Charges that weren't tried can be lower, as the film itself can trap further carriers. A bond is any contact within 0.45 Å of the covalent radii's sum that no third atom bridges at over 80°. Formation energies have the Fermi level at the method's own valence edge, and exchange atoms with Ge and hcp Sc. They leave out what the glass itself gained, where undoing the defect shows a gain. If the Ge held all the change, its formal valence would be the charge plus 3. An atom's spin or share is that in its Voronoi cell.", "charges_tried": ["+1", "0", "−1"], "site": "4 of 6", "place_angstrom": [4.82, 6.47, 9.22], "bonds_of_the_Sc_that_was_there_in_r2scan": "O at 1.96, O at 2.05, O at 2.07, O at 2.08, O at 2.13, O at 2.30 Å", "the_host_cells_atoms_by_number_of_bonds_in_r2scan": {"O": {"3": 13, "4": 43, "5": 7}, "Sc": {"5": 8, "6": 32, "7": 2}}, "structure_before_relaxing_made_from_the_r2scan_host": {"lattice_angstrom": [[11.027, -0.122, -0.189], [-0.12, 10.62, 0.17], [-0.19, 0.171, 10.776]], "positions_angstrom": {"O1": [2.89, 3.08, 10.77], "O2": [1.71, 7.63, 6.31], "O3": [9.1, 9.19, 2.52], "O4": [2.95, 7.36, 9.34], "O5": [10.65, 0.15, 7.75], "O6": [8.34, 1.77, 1.38], "O7": [5.42, 10.42, 2.35], "O8": [5.38, 1.63, 0.07], "O9": [8.6, 3.64, 9.01], "O10": [4.48, 5.34, 0.27], "O11": [9.45, 4.36, 0.92], "O12": [4.14, 10.11, 10.25], "O13": [6.62, 3.95, 1.01], "O14": [6.63, 7.41, 5.62], "O15": [5.94, 8.07, 9.3], "O16": [0.76, 5.6, 4.47], "O17": [7.19, 2.51, 3.78], "O18": [2.58, 1.16, 2.16], "O19": [5.64, 10.41, 7.6], "O20": [5.43, 2.51, 8.28], "O21": [4.78, 2.36, 5.37], "O22": [0.58, 3.05, 1.67], "O23": [3.97, 7.84, 4.57], "O24": [7.42, 6.65, 0.58], "O25": [2.36, 10.09, 7.26], "O26": [10.72, 2.45, 6.21], "O27": [9.4, 1.03, 9.89], "O28": [2.3, 2.55, 6.88], "O29": [0.96, 5.65, 10.34], "O30": [1.84, 0.39, 9.85], "O31": [2.12, 5.39, 2.17], "O32": [0.4, 8.61, 9.09], "O33": [4.26, 7.55, 1.46], "O34": [9.73, 8.74, -0.01], "O35": [9.16, 7.34, 4.22], "O36": [3.1, 5.13, 5.84], "O37": [6.96, 10.06, 10.73], "O38": [10.52, 9.24, 5.62], "O39": [3.54, 4.68, 8.58], "O40": [1.35, 8.22, 3.77], "O41": [11.09, 0.06, 1.25], "O42": [9.83, 6.76, 6.66], "O43": [10.41, 6.72, 1.72], "O44": [6.25, 4.98, 9.05], "O45": [6.51, 7.95, 2.59], "O46": [0.88, 5.03, 7.56], "O47": [1.72, 0.42, 4.64], "O48": [4.54, 7.12, 7.3], "O49": [4.6, 2.7, 2.71], "O50": [0.0, 3.03, 9.31], "O51": [5.93, 4.58, 6.08], "O52": [9.88, 0.93, 3.95], "O53": [4.34, 10.42, 4.97], "O54": [9.8, 3.81, 3.63], "O55": [8.12, 8.81, 7.96], "O56": [1.45, 8.19, 0.75], "O57": [7.37, 5.39, 3.35], "O58": [1.94, 3.0, 3.96], "O59": [8.65, 4.44, 6.41], "O60": [4.61, 5.44, 3.57], "O61": [9.11, 6.43, 9.35], "O62": [7.87, 1.87, 6.7], "O63": [7.07, 10.08, 5.03], "Sc64": [2.46, 9.35, 9.08], "Sc65": [-0.14, 10.44, 10.15], "Sc66": [5.54, 8.98, 0.95], "Sc67": [8.99, 9.73, 4.45], "Sc68": [4.95, 6.31, 5.55], "Sc69": [5.68, 6.03, 1.89], "Sc70": [2.48, 6.34, 7.51], "Sc71": [3.37, 0.88, 0.34], "Sc72": [5.64, 3.76, 4.16], "Sc73": [2.7, 3.39, 2.0], "Sc74": [1.22, 3.93, 5.71], "Sc75": [6.25, 1.68, 1.88], "Sc76": [0.05, 4.94, 2.54], "Sc77": [2.6, 6.38, 3.9], "Sc78": [10.13, 2.63, 0.06], "Sc79": [8.93, -0.09, 0.85], "Sc80": [6.15, 0.87, 5.85], "Sc81": [5.58, 9.08, 4.0], "Sc82": [7.86, 8.22, 9.87], "Sc83": [9.63, 1.86, 7.99], "Sc84": [1.66, 4.04, 9.36], "Sc85": [8.2, 3.71, 2.39], "Sc86": [0.03, 7.37, 5.23], "Sc87": [7.08, 3.67, 7.59], "Sc88": [2.77, 6.6, 0.54], "Sc89": [10.04, 8.7, 7.46], "Sc90": [0.25, 8.77, 2.19], "Sc91": [6.23, 8.53, 7.34], "Sc92": [-0.27, 7.25, 10.59], "Sc93": [9.09, 2.5, 4.99], "Sc94": [2.58, 9.24, 5.36], "Sc95": [3.46, 1.41, 4.06], "Sc96": [4.05, 3.46, 6.97], "Sc97": [4.89, 3.71, 10.18], "Sc98": [5.78, 0.57, 9.27], "Sc99": [9.92, 5.15, 7.85], "Sc100": [8.43, 7.24, 2.36], "Sc101": [8.11, 6.07, 5.29], "Sc102": [7.8, 5.11, 10.37], "Sc103": [1.11, 0.87, 6.58], "Sc104": [0.62, 1.41, 3.02], "Ge105": [4.82, 6.47, 9.22]}}, "gap_in_hse06_ev": 5.51, "gap_in_r2scan_ev": 4.25, "levels": [{"charges": "+1/0", "above_valence_edge_in_hse06_ev": 4.43, "below_conduction_edge_in_hse06_ev": 1.09, "above_valence_edge_in_r2scan_ev": 3.55}, {"charges": "0/−1", "above_valence_edge_in_hse06_ev": 3.12, "below_conduction_edge_in_hse06_ev": 2.4, "above_valence_edge_in_r2scan_ev": 2.42}, {"charges": "+1/−1", "above_valence_edge_in_hse06_ev": 3.77, "below_conduction_edge_in_hse06_ev": 1.74, "above_valence_edge_in_r2scan_ev": 2.99}], "vertical_levels": [{"from_charge": "0", "to_charge": "+1", "above_valence_edge_in_hse06_ev": 2.08, "below_conduction_edge_in_hse06_ev": 3.43}, {"from_charge": "0", "to_charge": "−1", "above_valence_edge_in_hse06_ev": 4.83, "below_conduction_edge_in_hse06_ev": 0.68}, {"from_charge": "−1", "to_charge": "0", "above_valence_edge_in_hse06_ev": 1.56, "below_conduction_edge_in_hse06_ev": 3.96}], "u_by_charge_in_hse06_ev": {"0": -1.31}, "states_in_hse06": [{"charge": "+1", "unpaired_electrons": 0, "lowest_of_the_charges_tried_at_fermi_levels": "below 3.77 eV", "formation_energy_in_r2scan_ev": 2.73, "correction_included_in_hse06_ev": 0.05, "bonds_of_the_added_Ge": "O at 1.80, O at 1.85, O at 1.87, O at 1.89, O at 1.97, O at 2.06 Å", "unpaired_electrons_tried_in_either_method": [0], "starts": {"HSE06": 1, "r²SCAN": 8}, "largest_force_ev_per_angstrom": 0.038, "relaxed_positions_of_atoms_that_moved_over_0.15_angstrom": {"O4": [3.16, 7.41, 9.27], "O9": [8.58, 3.71, 8.88], "O10": [4.7, 5.6, 0.07], "O15": [5.9, 7.83, 9.33], "O16": [0.96, 5.67, 4.34], "O28": [2.28, 2.69, 7.23], "O29": [1.05, 5.73, 10.08], "O31": [2.14, 5.36, 1.97], "O33": [4.03, 7.48, 1.73], "O35": [9.27, 7.03, 4.08], "O36": [3.14, 5.06, 6.02], "O37": [6.86, 9.94, 10.76], "O38": [10.41, 9.18, 5.53], "O39": [3.63, 4.78, 8.66], "O40": [1.35, 8.35, 3.71], "O48": [4.64, 6.95, 7.36], "O52": [9.94, 1.08, 3.96], "O57": [7.24, 5.31, 3.32], "Sc66": [5.38, 8.95, 1.03], "Sc67": [9.01, 9.95, 4.41], "Sc74": [1.34, 4.08, 5.65], "Sc77": [2.76, 6.77, 3.35], "Sc78": [10.21, 2.49, 0.2], "Sc84": [1.67, 3.93, 9.2], "Sc88": [2.79, 6.53, 0.36], "Sc93": [9.13, 2.64, 5.03], "Sc103": [1.19, 1.02, 6.71]}}, {"charge": "0", "unpaired_electrons": 1, "carriers": "on or beside the defect", "formation_energy_in_r2scan_ev": 6.28, "bonds_of_the_added_Ge": "O at 1.79, O at 1.82, O at 1.97, O at 1.99 Å", "atoms_with_most_spin": [{"atom": "Ge105", "spin": 0.43}, {"atom": "O44", "spin": 0.15, "from_the_added_atom_angstrom": 2.0, "bonds": "Ge at 1.97, Sc at 2.08, Sc at 2.21, Sc at 2.28 Å"}, {"atom": "O4", "spin": 0.14, "from_the_added_atom_angstrom": 2.0, "bonds": "Ge at 1.99, Sc at 2.08, Sc at 2.16, Sc at 2.16 Å"}], "unpaired_electrons_tried_in_either_method": [1], "starts": {"HSE06": 1, "r²SCAN": 14}, "largest_force_ev_per_angstrom": 0.043, "relaxed_positions_of_atoms_that_moved_over_0.15_angstrom": {"O1": [2.78, 2.96, 10.66], "O9": [8.43, 3.65, 9.1], "O10": [4.09, 4.86, 0.83], "O13": [6.6, 4.1, 0.98], "O33": [4.39, 7.42, 1.23], "O44": [6.17, 5.14, 9.01], "O50": [-0.19, 3.23, 9.19], "Sc73": [2.78, 3.51, 1.89], "Sc91": [6.39, 8.6, 7.24], "Sc97": [4.76, 3.82, 10.22], "Ge105": [4.9, 6.64, 9.11]}}, {"charge": "−1", "unpaired_electrons": 0, "carriers": "on or beside the defect", "lowest_of_the_charges_tried_at_fermi_levels": "above 3.77 eV", "formation_energy_in_r2scan_ev": 8.7, "correction_included_in_hse06_ev": 0.06, "bonds_of_the_added_Ge": "O at 1.82, O at 1.90, O at 1.95, Sc at 2.88 Å", "unpaired_electrons_tried_in_either_method": [0, 2], "starts": {"HSE06": 1, "r²SCAN": 19}, "largest_force_ev_per_angstrom": 0.012, "relaxed_positions_of_atoms_that_moved_over_0.15_angstrom": {"O8": [5.41, 1.76, -0.06], "O9": [8.78, 3.67, 8.94], "O10": [4.05, 4.89, 0.95], "O13": [6.58, 4.11, 1.05], "O20": [5.55, 2.22, 7.86], "O31": [2.0, 5.49, 2.3], "O33": [4.36, 7.46, 1.22], "O39": [3.47, 4.49, 8.59], "O44": [6.35, 4.59, 9.06], "O48": [4.64, 6.96, 7.44], "O50": [0.11, 2.8, 9.37], "Sc73": [2.77, 3.52, 1.93], "Sc77": [2.55, 6.37, 4.04], "Sc80": [6.07, 0.91, 6.0], "Sc97": [4.77, 3.98, 10.29], "Ge105": [4.8, 6.69, 9.32]}}]}